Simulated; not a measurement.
{"formula": "In2GaF5", "space_group": "C2/c", "property": "infrared spectrum", "method": {"name": "r²SCAN+rVV10, from the harmonic vibrations at Γ and the Born charges, with the response to a field in r²SCAN", "program": "dft", "known_error": "In our tests of r²SCAN on 200 measured infrared and Raman lines of 41 crystals, half of the frequencies were within 1.6% and nine in ten within 7%, soft ones worst, but no intensity was compared with a measurement."}, "notes": ["By symmetry, the optical modes are 10Ag + 11Bg, seen in Raman spectra alone; and 12Au + 12Bu, seen in infrared spectra alone.", "Only a few kinds of bond are examined in naming a mode's motion, so it may also stretch others.", "The lines are at their harmonic, transverse frequencies. Stability away from Γ wasn't calculated. Intensities are areas, averaged over directions and for a mole of the formula as it's written. A relative one has the largest as 100, and is null where symmetry forbids the line. Brackets give the direction of the field that is absorbed. Only the main shares of the kinetic energy are given.", "The remaining notes are on the crystal's structure and ground state.", "The gap of a halide in r²SCAN+rVV10 is typically 25 to 35% too narrow, by our tests."], "caution": "The crystal's structure or ground state is in some doubt; see the notes after the results.", "values": {"infrared_active_lines": 24, "strongest_line_cm-1": 533, "its_intensity_km_per_mol": 481, "total_intensity_km_per_mol": 2646, "highest_polar_longitudinal_frequency_cm-1": 594, "lines": [{"frequency_cm-1": 33, "symmetry": "Ag", "relative_intensity": null, "raman_active": true, "kinetic_energy": "In 100%"}, {"frequency_cm-1": 42, "symmetry": "Bu (⊥ b)", "relative_intensity": 4, "raman_active": false, "kinetic_energy": "In 88%"}, {"frequency_cm-1": 46, "symmetry": "Bg", "relative_intensity": null, "raman_active": true, "kinetic_energy": "In 94%"}, {"frequency_cm-1": 46, "symmetry": "Bu (⊥ b)", "relative_intensity": 33, "raman_active": false, "kinetic_energy": "F 40%, In 39%, Ga 20%"}, {"frequency_cm-1": 53, "symmetry": "Ag", "relative_intensity": null, "raman_active": true, "kinetic_energy": "In 89%"}, {"frequency_cm-1": 60, "symmetry": "Au (∥ b)", "relative_intensity": 2, "raman_active": false, "kinetic_energy": "In 88%"}, {"frequency_cm-1": 64, "symmetry": "Au (∥ b)", "relative_intensity": 0, "raman_active": false, "kinetic_energy": "In 70%, F 17%"}, {"frequency_cm-1": 71, "symmetry": "Ag", "relative_intensity": null, "raman_active": true, "kinetic_energy": "In 74%, F 26%"}, {"frequency_cm-1": 72, "symmetry": "Bg", "relative_intensity": null, "raman_active": true, "kinetic_energy": "In 52%, F 48%"}, {"frequency_cm-1": 84, "symmetry": "Bg", "relative_intensity": null, "raman_active": true, "kinetic_energy": "In 67%, F 33%"}, {"frequency_cm-1": 88, "symmetry": "Bg", "relative_intensity": null, "raman_active": true, "kinetic_energy": "F 53%, In 47%"}, {"frequency_cm-1": 103, "symmetry": "Au (∥ b)", "relative_intensity": 23, "raman_active": false, "kinetic_energy": "F 55%, In 33%"}, {"frequency_cm-1": 109, "symmetry": "Bu (⊥ b)", "relative_intensity": 29, "raman_active": false, "kinetic_energy": "F 44%, In 38%, Ga 18%"}, {"frequency_cm-1": 121, "symmetry": "Au (∥ b)", "relative_intensity": 11, "raman_active": false, "kinetic_energy": "F 54%, In 28%, Ga 18%"}, {"frequency_cm-1": 131, "symmetry": "Bu (⊥ b)", "relative_intensity": 10, "raman_active": false, "kinetic_energy": "F 57%, Ga 28%"}, {"frequency_cm-1": 145, "symmetry": "Bg", "relative_intensity": null, "raman_active": true, "kinetic_energy": "F 72%, In 28%"}, {"frequency_cm-1": 153, "symmetry": "Au (∥ b)", "relative_intensity": 0, "raman_active": false, "kinetic_energy": "F 84%"}, {"frequency_cm-1": 156, "symmetry": "Ag", "relative_intensity": null, "raman_active": true, "kinetic_energy": "F 96%"}, {"frequency_cm-1": 161, "symmetry": "Ag", "relative_intensity": null, "raman_active": true, "kinetic_energy": "F 69%, In 31%"}, {"frequency_cm-1": 174, "symmetry": "Ag", "relative_intensity": null, "raman_active": true, "kinetic_energy": "F 99%"}, {"frequency_cm-1": 175, "symmetry": "Bu (⊥ b)", "relative_intensity": 64, "raman_active": false, "kinetic_energy": "Ga 50%, F 50%"}, {"frequency_cm-1": 178, "symmetry": "Au (∥ b)", "relative_intensity": 1, "raman_active": false, "kinetic_energy": "F 71%, Ga 28%"}, {"frequency_cm-1": 180, "symmetry": "Bg", "relative_intensity": null, "raman_active": true, "kinetic_energy": "F 90%"}, {"frequency_cm-1": 182, "symmetry": "Bu (⊥ b)", "relative_intensity": 16, "raman_active": false, "kinetic_energy": "F 95%"}, {"frequency_cm-1": 203, "symmetry": "Bu (⊥ b)", "relative_intensity": 8, "raman_active": false, "kinetic_energy": "F 89%"}, {"frequency_cm-1": 221, "symmetry": "Au (∥ b)", "relative_intensity": 3, "raman_active": false, "kinetic_energy": "F 70%, Ga 26%"}, {"frequency_cm-1": 231, "symmetry": "Bu (⊥ b)", "relative_intensity": 10, "raman_active": false, "kinetic_energy": "F 64%, Ga 36%"}, {"frequency_cm-1": 257, "symmetry": "Bg", "relative_intensity": null, "raman_active": true, "kinetic_energy": "F 100%"}, {"frequency_cm-1": 275, "symmetry": "Au (∥ b)", "relative_intensity": 17, "raman_active": false, "kinetic_energy": "F 59%, Ga 37%"}, {"frequency_cm-1": 288, "symmetry": "Ag", "relative_intensity": null, "raman_active": true, "kinetic_energy": "F 99%"}, {"frequency_cm-1": 291, "symmetry": "Bg", "relative_intensity": null, "raman_active": true, "kinetic_energy": "F 99%"}, {"frequency_cm-1": 299, "symmetry": "Bu (⊥ b)", "relative_intensity": 28, "raman_active": false, "kinetic_energy": "F 62%, Ga 36%"}, {"frequency_cm-1": 300, "symmetry": "Ag", "relative_intensity": null, "raman_active": true, "kinetic_energy": "F 100%"}, {"frequency_cm-1": 305, "symmetry": "Au (∥ b)", "relative_intensity": 6, "raman_active": false, "kinetic_energy": "F 72%, Ga 27%"}, {"frequency_cm-1": 336, "symmetry": "Au (∥ b)", "relative_intensity": 33, "raman_active": false, "kinetic_energy": "Ga 62%, F 37%", "motion": "stretches Ga–F"}, {"frequency_cm-1": 363, "symmetry": "Bg", "relative_intensity": null, "raman_active": true, "kinetic_energy": "F 100%", "motion": "stretches Ga–F"}, {"frequency_cm-1": 372, "symmetry": "Ag", "relative_intensity": null, "raman_active": true, "kinetic_energy": "F 100%", "motion": "stretches Ga–F"}, {"frequency_cm-1": 386, "symmetry": "Bg", "relative_intensity": null, "raman_active": true, "kinetic_energy": "F 100%", "motion": "stretches Ga–F"}, {"frequency_cm-1": 444, "symmetry": "Bu (⊥ b)", "relative_intensity": 43, "raman_active": false, "kinetic_energy": "F 89%", "motion": "stretches Ga–F"}, {"frequency_cm-1": 481, "symmetry": "Au (∥ b)", "relative_intensity": 46, "raman_active": false, "kinetic_energy": "F 78%, Ga 22%", "motion": "stretches Ga–F"}, {"frequency_cm-1": 486, "symmetry": "Bu (⊥ b)", "relative_intensity": 24, "raman_active": false, "kinetic_energy": "F 82%, Ga 18%", "motion": "stretches Ga–F"}, {"frequency_cm-1": 527, "symmetry": "Au (∥ b)", "relative_intensity": 39, "raman_active": false, "kinetic_energy": "F 73%, Ga 27%", "motion": "stretches Ga–F"}, {"frequency_cm-1": 533, "symmetry": "Bu (⊥ b)", "relative_intensity": 100, "raman_active": false, "kinetic_energy": "F 72%, Ga 28%", "motion": "stretches Ga–F"}, {"frequency_cm-1": 536, "symmetry": "Ag", "relative_intensity": null, "raman_active": true, "kinetic_energy": "F 99%", "motion": "stretches Ga–F"}, {"frequency_cm-1": 560, "symmetry": "Bg", "relative_intensity": null, "raman_active": true, "kinetic_energy": "F 100%", "motion": "stretches Ga–F"}]}, "structure": {"cell": {"a": 17.785, "b": 4.967, "c": 7.229, "beta": 123.61}, "sites": [["In", "8f", 0.1591, 0.5361, 0.5122], ["Ga", "4a", 0, 0, 0], ["F", "4e", 0, 0.8447, 0.25], ["F", "8f", 0.062, 0.3107, 0.1622], ["F", "8f", 0.111, 0.1574, 0.6039]], "relaxed_in": "r²SCAN+rVV10", "starting_structure": "a calculated one from the Alexandria database"}, "ground_state": {"method": "r²SCAN+rVV10", "program": "dft", "energy_above_hull_meV_per_atom": 35, "magnetic_order": "none"}, "notes_on_the_results": {"notes": ["The Born charges, as means over directions and each element's atoms, are 1.89 for In, 3.58 for Ga and −1.47 for F. A line's dipole needn't follow from the mean Born charges, since their principal values run from 1.50 to 2.20 for In and from −2.30 to −0.72 for F.", "The remaining notes are on the crystal's structure and ground state.", "The crystal's relaxation moved far from the starting structure."]}, "run_times": {"this_property": ["r²SCAN+rVV10 finite-difference Γ-point phonons with their ground state (16 atoms, 72 k-points): 1.9 min on 16 vCPUs (AMD EPYC).", "r²SCAN DFPT permittivity and Born charges with their ground state (16 atoms, 72 k-points, further k-points of its own for the field's response): 32 s on 16 vCPUs (AMD EPYC).", "Together these used 38 vCPU-minutes."]}}